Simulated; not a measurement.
{"formula": "Sb2S3", "space_group": "Pnma", "property": "lattice thermal conductivity", "of": {"temperature_K": 600}, "method": {"name": "the phonons' Boltzmann equation with three-phonon, four-phonon and isotope scattering, and wave-like tunnelling between branches, on forces from r²SCAN+rVV10", "program": "Our DFT code, phono3py 4.13 and FourPhonon 1.3, with our own scripts for the force constants", "known_error": "In our tests near 300 K, some in PBEsol, crystals that were too anharmonic for this method or had imaginary modes came out at 0.3 to 4 times the measured value."}, "notes": ["An element's sites are numbered in the order in which the structure lists them.", "Wavevectors q are in the reciprocal axes of the conventional cell.", "The values leave out spin–orbit coupling.", "The remaining notes are on the crystal's structure and ground state.", "The gap in r²SCAN+rVV10 is typically 20 to 30% too narrow, by our tests."], "caution": "Some of these results are doubtful; see the notes after them.", "values": {"conductivity_W_per_m_K": null}, "structure": {"cell": {"a": 11.479, "b": 3.842, "c": 11.215}, "sites": [["Sb", "4c", 0.0289, 0.25, 0.1732], ["Sb", "4c", 0.3526, 0.25, 0.965], ["S", "4c", 0.0496, 0.25, 0.6223], ["S", "4c", 0.2045, 0.25, 0.3091], ["S", "4c", 0.376, 0.25, 0.5608]], "relaxed_in": "r²SCAN+rVV10", "starting_structure": "a calculated one from the Materials Project"}, "ground_state": {"method": "r²SCAN+rVV10", "program": "our DFT code", "energy_above_hull_meV_per_atom": 0, "magnetic_order": "none"}, "notes_on_the_results": {"notes": ["The conductivity isn't settled, since at 600 K the calculated widths of its phonons are on average 13.8% of their frequencies, and we trust this perturbation theory only up to 8%. The fitted force constants give no imaginary phonon.", "Much of the heat would pass by tunnelling between modes, which this method overestimates in a crystal of weakly bound layers, chains or molecules. The solution itself came to 0.85 W/(m K), as a mean over directions. That and the figures below may be far off, and count as no values. In our tests, crystals that were too anharmonic mostly came out at 0.4 to 0.9 times their measured conductivities, but CuI at 4 times. The force constants were fitted to the forces in 70 randomly displaced supercells, with Born charges found by perturbation theory in our DFT code with r²SCAN.", "By direction, the solution came to 0.38 W/(m K) along a, 1.52 along b and 0.65 along c. The lowest isn't settled, since much of it is tunnelling between modes, which this method overestimates across weakly bound layers or chains. The middle principal value, 0.65, may be too high, since 53% of it is tunnelling between modes, which this method overestimates across weakly bound chains or molecules.", "The heat capacity is 1.65 MJ/(m³ K). In displacements as large as classical thermal motion's, the cubic forces are 24% of the harmonic ones. The strongest bonds set that figure, which says little of a loosely held atom. Over all the modes, most of which carry little heat, the phonons' widths are on average 13.8% of their frequencies. Four-phonon collisions make 23% of the scattering of those that carry the heat.", "Half of the heat is carried by phonons below 32 cm⁻¹, and nine tenths below 116, in a spectrum that reaches 341. Half is carried by free paths of over 6.5 nm, in modes that hold 0.89% of the heat capacity. Half is carried by phonons that are faster than 1.8 km/s, and half by those that live longer than 3.9 ps. These medians follow whichever modes still carry the heat, so more scattering can raise them.", "By frequency, in steps of 20 cm⁻¹ from zero, the shares of the heat are 30, 30, 11, 9, 6, 4, 2, 2 and 1%, with 4% above 180. By branch, counted from the lowest at each wavevector, the first 6 carry 21, 20, 16, 3, 4 and 3%, and the other 54 together 32%.", "These are the 8 modes with the largest shares of the heat on this mesh of 325 wavevectors, each with its number of equivalent wavevectors, its frequency, speed and lifetime, and their joint share: branch 3 at q = (0, 1/13, 0), ×2, 30 cm⁻¹, 4.3 km/s, 10 ps, 4.0%; branch 3 at q = (1/5, 1/13, 0), ×4, 32 cm⁻¹, 3.9 km/s, 8.0 ps, 3.9%; branch 2 at q = (0, 1/13, 0), ×2, 17 cm⁻¹, 2.6 km/s, 18 ps, 2.5%; branch 3 at q = (1/5, 0, 0), ×2, 15 cm⁻¹, 2.4 km/s, 24 ps, 2.5%; branch 1 at q = (0, 1/13, 0), ×2, 11 cm⁻¹, 1.8 km/s, 36 ps, 2.4%; branch 1 at q = (1/5, 0, 0), ×2, 8 cm⁻¹, 1.3 km/s, 69 ps, 2.1%; branch 2 at q = (1/5, 1/13, 0), ×4, 19 cm⁻¹, 2.3 km/s, 12 ps, 2.0%; branch 2 at q = (1/5, 0, 0), ×2, 10 cm⁻¹, 1.6 km/s, 45 ps, 2.0%. The modes nearest Γ also stand for the longer waves that the mesh misses, so their shares, and those of the lowest frequencies, depend on the mesh. The four-phonon rates are sampled at random, so the lifetime and share of a mode that is scattered mostly that way can be far off.", "It would be 22% higher without four-phonon scattering, the same with one isotope of each element, and 1% lower by relaxation times, which treat every collision as resisting the flow. Tunnelling between modes gives 40% of it, or 0.34 W/(m K), which is left out of the shares of the heat above. Our own correction for the longest sound waves, which phono3py's mesh samples poorly, gives 9% of the conductivity. In grains of 100 nm, whose walls scatter every phonon, it is 0.77 W/(m K), or 91% as much. Of the heat in those grains, tunnelling aside, half is carried below 36 cm⁻¹ and nine tenths below 131, and the lowest three branches carry 50%. Tunnelling isn't calculated again for the mean values without four-phonon scattering, with one isotope of each element and in grains, but is held at 0.34 W/(m K).", "By the fitted force constants, the lowest optical mode at Γ is 23 cm⁻¹, moving the atoms mostly along b, with 83% of its kinetic energy on Sb (62% on Sb2 and 21% on Sb1) and 17% on S; and the lowest mode of the waves that double the cell, at q = (1/2, 0, 0), is 18 cm⁻¹, moving the atoms mostly along b, with 78% of its kinetic energy on Sb (48% on Sb2 and 29% on Sb1) and 22% on S. Under 40 cm⁻¹ the fit can be off by tens of cm⁻¹, and can hide a weak instability.", "At 600 K its phonons are strongly damped. Heat then also shifts their frequencies, which is left out, and can change the value by a third or more.", "A separate calculation of its harmonic spectrum, by frozen waves, found no imaginary mode at its own wavevectors.", "The remaining notes are on the crystal's structure and ground state.", "The crystal's relaxation began in space group Pmn2_1 with 20 atoms in the primitive cell, and ended within 0.03 Å of the higher symmetry of space group Pnma.", "Only estimates put some other structures of this formula higher, so one may still be lower. They rest partly on a stored DFT result in ABINIT's r²SCAN, shifted by a fit to the scale of our DFT code's r²SCAN+rVV10, and partly on a structure that a learned potential relaxed, and DFT didn't."]}, "run_times": {"this_property": ["Drawing of randomly displaced supercells: 2 s on 4 vCPUs (AMD EPYC).", "Our DFT code, r²SCAN+rVV10 single point, 74 runs: from 16 s (60 atoms, 2×2×2 k-mesh) to 52 s (100 atoms, 2×2×2 k-mesh) on 16 vCPUs (AMD EPYC), summing to 31 min.", "Our DFT code, r²SCAN DFPT permittivity and Born charges with their ground state (20 atoms, 32 k-points, further k-points of its own for the field's response): 81 s on 16 vCPUs (AMD EPYC).", "phono3py and FourPhonon, phonon Boltzmann transport with three-phonon scattering and randomly sampled four-phonon processes, after a fit of force constants to given forces (20 atoms, 325 three-phonon q-points): 3.2 min on 16 vCPUs (AMD EPYC).", "Together these used 9.6 vCPU-hours."]}}